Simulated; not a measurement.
{"material": "rutile TiO₂ with 2 In for Ti and 1 W for Ti in 8 formula units, in the lowest arrangement found, stress-free", "wanted": "its permittivity, soft modes and gap, as a capacitor's dielectric", "series": ["rutile TiO₂ with 2 In for Ti in 8 formula units, made neutral, in the lowest arrangement found, stress-free: what makes it neutral changes", "rutile TiO₂ with 2 M for Ti and 1 W for Ti in 8 formula units, in the lowest arrangement found, stress-free: M changes", "rutile TiO₂ with 2 In for Ti and 1 M for Ti in 8 formula units, in the lowest arrangement found, stress-free: M changes", "rutile TiO₂ with n times 2 In for Ti and 1 W for Ti, in the lowest arrangement found, stress-free: the share changes"], "method": "Plane-wave PAW DFT in VASP 6.6.1 (a patched build, r10), at 0 K and without spin, in a neutral periodic cell, Ti₅In₂WO₁₆. It has a cutoff of 600 eV, mostly the GW potentials, a correction for Pulay stress, and 16 k-points, moved a quarter of a step off Γ. The learned potential PET-MAD relaxed all 12 distinct arrangements of the added and missing atoms. It then searched for distortions from 202 shaken starts, and PBEsol relaxed its lowest 4 minima and went on from the lowest. The arrangements had two searches, of which the second and longer favoured symmetric ones, and replaced the first only if PBEsol put it 3 meV per formula unit lower. As the cell repeats, its added W and In atoms form endless rows of sites under 4.7 Å apart. Each functional relaxed the atoms and the lattice itself, and went on downhill wherever a vibration at Γ was unstable, alone or with a strain, whose stiffness was taken from the learned potential. So only distortions with this cell's period were tried. Force constants are by central differences: along all 69 directions in PBEsol, and along the soft and polar ones (10 in r²SCAN+rVV10 and 10 in the LDA) in the others, with PBEsol's between the rest. Optical permittivities and Born charges are by perturbation theory, which VASP doesn't have for meta-GGAs. So each permittivity that is labelled r²SCAN+rVV10 has that functional's structure and forces, but PBEsol's optical part and Born charges on that structure. For fields of 1 MV/cm, the atoms are relaxed at fixed strain under the field's forces on their zero-field Born charges, with the symmetry that the field leaves. Gaps are on a finer mesh through Γ. A hybrid's is for the r²SCAN+rVV10 structure, as PBEsol's gap there plus the hybrid's change from it on a coarse mesh. The dielectric-dependent hybrid is PBE0 with its share of exact exchange set to 1 over PBEsol's mean optical permittivity there.", "definitions": "Permittivities are relative and at fixed strain, for one domain with classical ions at 0 K, and have no part from moving walls, hopping defects or carriers. a, b and c are the conventional axes of the ideal rutile structure, as this cell deforms them. Where it shears them, values along a, b and c are along the three perpendicular directions that lie nearest to them. A mean is a third of the trace. A numerical range is for every force constant being 0.1 eV/Å² stiffer or softer, and a permittivity is given as over a value where a direction that carries a dipole is too flat to resolve. The permittivity between two fields is the change in electric displacement over the change in field, each applied to the relaxed cell. An axis's soft mode is the lowest transverse vibration that gives at least a tenth of the ions' permittivity along it, or else the one that gives most. Where several give about a tenth, a slight change in the forces can change which that is. A negative frequency is an imaginary one. A polar distortion is one that allows a polarisation which the ions on their ideal sites wouldn't, and may be only a dopant's off-centring. Shifts are from the nearest ideal sites, less the anions' mean shift. Their polarisation has no part from the electrons, and includes that of the atoms that move around a dopant or vacancy, which isn't ferroelectricity. Space groups hold within 0.012 Å, and coordinations are Hoppe's effective ones. A cell's framework is the bonds of the cations on Ti's sites, up to 1.3 times each one's mean length. The cell counts as its phase while it keeps most of the ideal framework's bonds, gains few others, and keeps roughly its shape, so it may be tilted, distorted, or rebuilt around a dopant.", "known_errors": ["Against measurements, where the first method is judged by marks that were set beforehand. In these checks alone, a cell with any polar distortion counts as having a 1/ε of 0, since none of the measured crystals is ferroelectric.", "1/ε of rutile, anatase, SnO₂ and GeO₂ at room temperature, in r²SCAN+rVV10, PBEsol and the LDA: 7 values are off by a mean 27%, 31% and 21%, or with signs −23%, −31% and −19% (mark 20%). That misses.", "1/ε of rutile, titanates and BaZrO₃ under 50 K, in r²SCAN+rVV10, PBEsol and the LDA: 6 values are off by a mean 32%, 49% and 31%, or with signs −27%, −49% and −2.7% (mark 20%). That misses.", "1/ε between undoped oxides or their axes, in r²SCAN+rVV10, PBEsol and the LDA: 20 changes are off by 23%, 24% and 26% of their mean size (mark 50%); the sign is right in 20, 20 and 20 of 20 (mark 80%). That passes. Scored again afterwards, with each polar cell's own permittivity: 20 changes are off by 24%, 26% and 26% of their mean size; the sign is right in 20, 19 and 20 of 20.", "1/ε with doping or alloying, in rutile, perovskites and MgO, where Al in rutile has only a sign, in r²SCAN+rVV10, PBEsol and the LDA: 7 changes are off by 132%, 122% and 136% of their mean size (mark 50%); the sign is right in 8, 5 and 7 of 10 (mark 80%). That misses. Scored again afterwards, with each polar cell's own permittivity: 7 changes are off by 62%, 72% and 63% of their mean size; the sign is right in 8, 6 and 7 of 10.", "SrTiO₃'s permittivity between ±1 MV/cm at room temperature, from a fit that is probably extrapolated, and which of two directions in rutile a field lowers more, in r²SCAN+rVV10, PBEsol and the LDA: 1 value is off by 39%, 54% and 17%, or with signs 39%, 54% and 17% (mark 30%); the sign is right in 1, 1 and 1 of 1 (mark 100%). That misses.", "Undoped oxides' soft modes at room temperature, in r²SCAN+rVV10, PBEsol and the LDA: 11 values are off by a mean 17%, 27% and 15%, or with signs −14%, −27% and −9% (mark 15%). That misses.", "Undoped oxides' lattice constants at room temperature, in r²SCAN+rVV10, PBEsol and the LDA: 12 values are off by a mean 0.2%, 0.3% and 1.2%, or with signs −0.2%, −0.3% and −1.2% (mark 0.5%). That passes.", "Undoped oxides' optical permittivity, which for the first method is PBEsol's on its structure, in r²SCAN+rVV10, PBEsol and the LDA: 7 values are off by a mean 15%, 16% and 15%, or with signs 15%, 16% and 15% (mark 10%). That misses.", "Undoped oxides' gaps, mostly optical ones, in HSE06, the dielectric-dependent hybrid, r²SCAN+rVV10, PBEsol and the LDA: 18 values are off by a mean 8%, 6%, 29%, 42% and 40%, or with signs −2.6%, 3.0%, −29%, −42% and −40% (mark 10%); 11 changes are off by 38%, 20%, 38%, 48% and 43% of their mean size (mark 50%); the sign is right in 10, 11, 10, 9 and 10 of 11 (mark 80%). That passes.", "Undoped rutile TiO₂ is much too soft here. Its permittivity in r²SCAN+rVV10 is about 270 along a and 440 along c, against a measured 90 and 167 at room temperature, and 115 and 251 at 4 K (Samara and Peercy). So it probably turns polar too readily with strain or dopants. In PBEsol even the stress-free crystal distorts, by its vibration at (½, ½, ¼), which the real one doesn't.", "A ferroelectric cell's permittivity is that of one frozen domain. So a dopant or strain that makes it more polar can lower it here, and yet raise it at room temperature, by bringing the Curie point nearer. No such permittivity has a check against measurements.", "A finer k-mesh moved a soft mode's force constant by up to 0.1 eV/Å² in rutile, anatase and SrTiO₃, which is about 3% of a permittivity of 100, and 30% of one of 1,000. Equivalent axes can differ by as much. Four cases were repeated whole on finer meshes, which moved their gaps by under 1%.", "In the first 63 repeats in Quantum ESPRESSO, with other potentials, PBEsol's 1/ε differed by a median 3%. Soft crystals differed more: KTaO₃'s permittivity was about 330 here and 2,500 there, and BaO's 109 and 75.", "A doped cell is one arrangement, and not an average over them. So the arrangement, and the cell's shape, can decide the sign of a change, and of a trend with the share.", "The learned potential slightly favours polar forms. Of the first 135 cells that were searched again from another seed, two ended lower, by 1 and 4 meV per formula unit. "], "doubts": ["Some of these results are doubtful; see the notes after them."], "principal_static_permittivities": {"r²SCAN+rVV10": [21.8, 56.5, 190], "LDA": [25.3, 66.9, 176]}, "its_share_of_the_ions'_permittivity": {"r²SCAN+rVV10": [0.64, 0.64, 0.27], "LDA": [0.59, 0.59, 0.29]}, "gap_eV": {"r²SCAN+rVV10": 2.59, "LDA": 2.14, "HSE06": 3.78, "dielectric-dependent hybrid": 3.71}, "dielectric-dependent_hybrid's_share_of_exact_exchange": 0.164, "space_group": {"r²SCAN+rVV10": "Imm2, with a polar distortion", "PBEsol": "Imm2, with a polar distortion", "LDA": "Imm2, with a polar distortion"}, "a_b_c_A": {"r²SCAN+rVV10": [4.703, 4.703, 3.054], "LDA": [4.67, 4.67, 3.015]}, "angles_deg": {"r²SCAN+rVV10": [90.0, 90.0, 87.7], "LDA": [90.0, 90.0, 88.2]}, "volume_per_formula_unit_A3": {"r²SCAN+rVV10": 33.74, "LDA": 32.86}, "polarisation_of_the_ions'_shifts_by_formal_charges_uC_per_cm2": {"r²SCAN+rVV10": 13.7, "LDA": 13.0}, "what_explains_them_in_r²SCAN+rVV10": {"by_element": {"Ti": {"shortest_bond_A": 1.816, "coordination": 5.3, "largest_shift_A": 0.27}, "W": {"shortest_bond_A": 1.795, "coordination": 4.8, "largest_shift_A": 0.27}, "In": {"shortest_bond_A": 2.115, "coordination": 6.0, "largest_shift_A": 0.11}, "O": {"largest_shift_A": 0.2}}, "framework's_bonds": {"ideal": 48, "lost": 0, "new": 0}, "valence_edge": {"elements'_shares": {"O": 0.98}}, "conduction_edge": {"elements'_shares": {"Ti": 0.76, "W": 0.13, "O": 0.08}}}, "changes": {"from": "rutile TiO₂, stress-free", "the gap, in eV": {"r²SCAN+rVV10": 0.38, "LDA": 0.3, "HSE06": 0.38, "dielectric-dependent hybrid": 0.71, "methods_agree_on_the_sign": "yes"}}, "wholly_in_r²SCAN+rVV10": {"no_result": "The runs in finite fields, for r²SCAN+rVV10's own optical permittivity and Born charges, hadn't converged, since those charges were far from adding up to zero."}, "r²SCAN+rVV10_structure": {"cell_A": [[4.795, 4.795, 0.0], [4.608, -4.608, 0.0], [-4.702, -0.094, -6.108]], "fractional_positions": {"Ti": "0.3818 0.8750 0.7500; 0.1158 0.6404 0.2808; 0.2900 0.2533 0.5067; 0.5850 0.1096 0.2192; 0.5333 0.4967 0.9933", "W": "0.9118 0.3750 0.7500", "In": "0.9922 0.0060 0.0120; 0.7301 0.7440 0.4880", "O": "0.3837 0.1830 0.7500; 0.3837 0.5670 0.7500; 0.0601 0.7551 0.5102; 0.4264 0.7524 0.5048; 0.1399 0.3444 0.2810; 0.1399 0.9365 0.2810; 0.1884 0.4924 0.9848; 0.8596 0.0909 0.7500; 0.8596 0.6591 0.7500; 0.5607 0.2479 0.4959; 0.9536 0.2576 0.5152; 0.6090 0.4056 0.2190; 0.2999 0.9949 0.9898; 0.6716 0.9976 0.9952; 0.6090 0.8135 0.2190; 0.8148 0.5021 0.0041"}}, "notes_on_the_results": {"doubts": ["In PBEsol a vibration that carries a dipole is so soft that the static permittivity along b (the most polarisable axis in PBEsol) is uncertain by more than 20%.", "In r²SCAN+rVV10, PBEsol and the LDA the cell is polar, so its permittivity may be a frozen ferroelectric's, and far from that at room temperature."]}, "run_times": ["a search with the learned potential PET-MAD, 3 runs (24 atoms): 80 to 126 s each on 16 vCPUs (AMD EPYC, Intel Xeon).", "a search with the learned potential PET-MAD, 3 runs (24 atoms): 109 to 233 s each on 32 vCPUs (AMD EPYC).", "PBEsol relaxation in VASP, 11 runs (24 atoms): 68 to 574 s each on 16 vCPUs (AMD EPYC, Intel Xeon).", "PBEsol forces on displaced atoms in VASP, 10 runs (24 atoms): 738 to 1,410 s each on 16 vCPUs (AMD EPYC, Intel Xeon).", "r²SCAN+rVV10 relaxation in VASP, 6 runs (24 atoms): 309 to 1,685 s each on 16 vCPUs (AMD EPYC, Intel Xeon).", "PBEsol permittivity and Born charges by perturbation theory in VASP, 3 runs (24 atoms): 896 to 1,987 s each on 16 vCPUs (AMD EPYC).", "r²SCAN+rVV10 forces on displaced atoms in VASP, 12 runs (24 atoms): 558 to 1,290 s each on 16 vCPUs (AMD EPYC).", "r²SCAN+rVV10 relaxation under constant forces in VASP, 4 runs (24 atoms): 1,546 to 3,172 s each on 16 vCPUs (AMD EPYC, Intel Xeon).", "r²SCAN+rVV10 levels on a fine mesh in VASP (24 atoms): 513 s on 16 vCPUs (AMD EPYC).", "PBEsol relaxation under constant forces in VASP, 2 runs (24 atoms): 428 to 475 s each on 16 vCPUs (AMD EPYC).", "PBEsol levels on a fine mesh in VASP, 4 runs (24 atoms): 217 to 567 s each on 16 vCPUs (AMD EPYC).", "LDA relaxation in VASP, 3 runs (24 atoms): 85 to 545 s each on 16 vCPUs (AMD EPYC, Intel Xeon).", "LDA forces on displaced atoms in VASP, 5 runs (24 atoms): 135 to 1,538 s each on 16 vCPUs (AMD EPYC, Intel Xeon).", "LDA permittivity and Born charges by perturbation theory in VASP (24 atoms): 1,556 s on 16 vCPUs (AMD EPYC).", "LDA relaxation under constant forces in VASP, 2 runs (24 atoms): 400 to 414 s each on 16 vCPUs (AMD EPYC).", "LDA levels on a fine mesh in VASP (24 atoms): 216 s on 16 vCPUs (Intel Xeon).", "HSE06 single point in VASP, 3 runs (24 atoms): 897 to 1,157 s each on 32 vCPUs (AMD EPYC, Intel Xeon).", "dielectric-dependent hybrid single point in VASP (24 atoms): 1,020 s on 32 vCPUs (AMD EPYC).", "r²SCAN+rVV10 permittivity and Born charges in finite fields in VASP (24 atoms): 2,893 s on 32 vCPUs (AMD EPYC)."]}